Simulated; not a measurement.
{"formula": "MgPd2Au3", "space_group": "P-1", "property": "Bader charges", "method": {"name": "r²SCAN, with Bader's analysis of the density", "program": "our DFT code", "known_error": "In our tests on over 100 crystals, our DFT code's and VASP's mean charges of an element differed by 0.01 e in the median, and by about 0.3 e at most, in perchlorates, where our DFT code's match a calculation with all the electrons."}, "notes": ["Sites are numbered by element in the order of the structure's list, and are given only where an element's atoms differ by 0.05 e or more.", "A Bader charge is not an oxidation state: in a salt it's usually smaller, and in an alloy it also counts how the atoms share the space.", "Our own script averages the atoms' charges, and gives any maximum of the density on a bond between two like atoms of a non-metal or metalloid to those atoms.", "Electrons between the atoms, as in an electride, count as an atom's unless the density has a maximum there.", "The values leave out spin–orbit coupling."], "values": {"mean_charges_e": {"Mg": 1.63, "Pd": -0.29, "Au": -0.35}, "charges_of_unlike_sites_e": {"Pd1": -0.24, "Pd2": -0.35, "Au1": -0.38, "Au2": -0.43, "Au3": -0.23}, "mean_basin_volumes_Å3": {"Mg": 5.5, "Pd": 17.6, "Au": 19.3}}, "structure": {"cell": {"a": 4.951, "b": 6.439, "c": 6.988, "alpha": 112.14, "beta": 90.7, "gamma": 105.33}, "sites": [["Mg", "2i", 0.1294, 0.1216, 0.3583], ["Pd", "2i", 0.2096, 0.876, 0.9582], ["Pd", "2i", 0.4448, 0.1257, 0.7028], ["Au", "2i", 0.0354, 0.3653, 0.7835], ["Au", "2i", 0.2971, 0.636, 0.5447], ["Au", "2i", 0.3719, 0.3666, 0.1205]], "relaxed_in": "r²SCAN", "starting_structure": "a calculated one from the Alexandria database"}, "ground_state": {"method": "r²SCAN", "program": "our DFT code", "energy_above_hull_meV_per_atom": 55, "magnetic_order": "none"}, "run_times": {"this_property": ["Our DFT code, r²SCAN single point with Bader charges (12 atoms, 448 k-points): 26 s on 16 vCPUs (AMD EPYC)."]}}